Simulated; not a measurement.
{"film": "amorphous InGaZnO₄ (cooled at 270 K/ps)", "defect": "one added H", "method": "Plane-wave PAW DFT in VASP 6.6.1, with the potentials In_d, Ga_d_GW, Zn, O and H, at 450 eV, in a periodic amorphous cell of about 72 metal atoms, made self-consistent at the one k-point (¼, ¼, ¼). Each run begins with a rough one in PBEsol, which in a charged cell gives a BRMIX warning, as it starts from neutral atoms. Every run is a single point at a structure that r²SCAN relaxed in our DFT code, in a cell that a learned potential had quenched. A defect's structure is a minimum from a search about one site. It needn't be the lowest there, nor its charge the stable one. The cell has one defect for about 100 O, and a uniform background cancels any charge. Its O are matched to the perfect film's by the least movement, which also names any vacant site, and a distance from the defect is from the nearest of that site and its H. r²SCAN and LAK are meta-GGAs, and HSE06 is a screened hybrid. A quadrupole coupling, as NMR sees it, is C_Q = eQV_zz/h, where V_zz is the largest principal value in size of the electric field gradient at the nucleus, with the atoms at rest and no spin. η is that tensor's asymmetry, from 0 to 1, and near 1 the sign of C_Q means little. Q is 2.85783 for ²H, −25.58 for ¹⁷O, 772 for ¹¹⁵In, 107 for ⁷¹Ga and 122 for ⁶⁷Zn, in mb (Pyykkö, Mol. Phys. 116, 1328, 2018), the last good to 8%. The cores are frozen, so their polarisation is left out. The atoms described are any H, any hydroxyl's O, the nearest metal to any H on metal and, where electrons are trapped, the nearby metal or pair of metals whose spheres gain most s electrons in r²SCAN. Beside an H, those must also match the metals that hold the electrons in our DFT code. If that leaves no O or no metal, the most changed one is added, which is that within 4 Å whose 1s level the defect moves most, up or down. In, Ga and Zn count as bonded to O within 2.65, 2.35 and 2.5 Å, and to H within 2.45, 2.2 and 2.25, and H to O within 1.3.", "film's_making": "The film is modelled by 8 cubic, periodic and stoichiometric cells of 168 atoms, with no surface and no hydrogen of their own. A learned potential cooled each from a melt, at 270 K/ps from 1,900 to 700 K, at no pressure. r²SCAN relaxed the cells to zero pressure, though a cube keeps a shear stress of about 1 GPa, and aged them: it put a vacancy (neutral, and +2) or a proton at each O, or a hydride beside each metal atom, relaxed, undid that and relaxed again, and kept any form that was over 0.04 eV lower with no O–O or metal–metal bond. A wider search can still find lower ones. A sputtered or ALD film isn't made so, and its structure may differ.", "known_errors": "Against PySCF's r²SCAN with all electrons in 11 small molecules, the gradients at In, Ga and Zn were on average 10 to 12% too small with the usual potentials, and 2 to 4% with semicore ones, which free the next s and p shells. With either they were about 4% too small at O, and 3% too large at H. In four cells of amorphous InGaZnO₄, semicore potentials raised In's by 10%, Ga's by 9% and Zn's by 4%. No value here is corrected for that. In five defects' cells with the usual potentials, a cutoff of 600 eV or four k-points moved an element's in r²SCAN by under 1% on average. No larger cell was tried, and no second code has repeated a film.", "lab_check": "Against seven measured couplings of Zn, Ga and O in crystalline oxides and hydroxides, r²SCAN's median miss was 20%, which misses our bar of 15%, LAK's 20% and HSE06's 18%. r²SCAN's were 20 to 26% too small at three Ga, 43% at the one Zn, and up to 17% too large at three O. With semicore potentials, which we tried afterwards, its median miss was 18%. We found none at In or H, or in a film.", "series": "Quadrupole couplings: added H atoms in amorphous InGaZnO₄ (cooled at 270 K/ps)", "cell": {"name": "cell 4, site 84", "atoms_with_no_defect": "In24 Ga24 Zn24 O96", "side_Å": 12.87, "film's_density_g/cm³": 5.75}, "charge": "−1", "hydrogen_is": "H on metal", "atoms_within_4_Å_of_the_defect_or_described_below,_by_their_numbers_in_this_cell,_xyz_in_Å": "H 168: 0.00 0.00 0.00; Ga 33: -0.31 0.92 -1.22; Zn 51: 1.12 -2.21 0.44; O 94: -2.14 -0.63 -1.34; O 156: -1.71 -1.09 1.66; O 129: 1.88 -1.43 -1.20; O 144: 1.33 1.89 -1.32; O 84: 1.03 -1.34 2.26; Zn 70: 2.66 0.49 -0.86; O 141: -1.32 2.45 -1.17; Ga 31: -3.01 -0.56 0.33; O 93: -0.49 0.36 -3.09; Ga 37: 1.86 0.34 2.55; Ga 34: -0.73 -0.62 3.18; O 90: 0.31 0.94 3.24; O 157: -3.01 1.33 0.83; O 137: 2.97 1.04 1.29; O 103: -0.41 -3.42 0.15; In 1: 1.06 -1.18 -3.24; In 6: -1.76 -2.89 -1.47", "about_this_form": ["This form came from a search for H on metal, which usually isn't the lowest at this charge: in r²SCAN a hydroxyl beside a metal–metal bond is often lower."], "nuclei": [{"nucleus": "²H of atom 168", "is": "an H on metal", "neighbours_(and_how_many_O_each_metal_has)": "Ga at 1.56 Å (3 O); nearest O at 2.60 and 2.62 Å", "C_Q_MHz": {"r²SCAN": 0.076, "LAK": 0.08, "HSE06": 0.077}, "η": {"r²SCAN": 0.01, "LAK": 0.02, "HSE06": 0.01}}, {"nucleus": "¹⁷O of atom 94", "is": "the most changed O within 4 Å", "neighbours_(and_how_many_O_each_metal_has)": "Ga at 1.88 Å (5 O), Ga at 1.92 Å (5 O), In at 2.29 Å (6 O)", "from_the_defect_Å": 2.6, "in_the_perfect_film": "Ga at 1.93 Å (5 O), Ga at 1.99 Å (5 O), Ga at 2.11 Å (5 O), In at 2.44 Å (6 O)", "moved_from_there_Å": 0.16, "in_the_perfect_film_in_r²SCAN": {"C_Q_MHz": -3.42, "η": 0.66}, "C_Q_MHz": {"r²SCAN": -4.25, "LAK": -4.02, "HSE06": -4.41}, "η": {"r²SCAN": 0.83, "LAK": 0.86, "HSE06": 0.82}}, {"nucleus": "⁷¹Ga of atom 33", "is": "the nearest metal to an H on metal", "neighbours": "O at 1.84, 1.91 and 1.96 Å; H at 1.56 Å; nearest metal Zn at 3.02 Å", "from_the_defect_Å": 1.56, "in_the_perfect_film": "O at 1.84, 1.92, 1.95, 1.95 and 2.11 Å; nearest metal Zn at 2.89 Å", "moved_from_there_Å": 0.22, "in_the_perfect_film_in_r²SCAN": {"C_Q_MHz": -19.1, "η": 0.88}, "C_Q_MHz": {"r²SCAN": -29.3, "LAK": -29.4, "HSE06": -30.1}, "η": {"r²SCAN": 0.18, "LAK": 0.18, "HSE06": 0.18}}], "other_atoms_within_4_Å": {"columns": "the atom (and its neighbours), its distance from the defect in Å, C_Q in MHz in the perfect film in r²SCAN, the same here in r²SCAN, LAK and HSE06, and η here in r²SCAN", "rows": ["Zn 51 (4 O) 2.52 17.1 26.7 27.4 27.0 0.12", "O 156 (InGa2) 2.62 5.29 5.98 5.69 6.16 0.94", "O 129 (InZn3, was InGaZn2) 2.66 -2.68 1.72 1.60 1.83 0.76", "O 144 (InGaZn2) 2.66 2.58 3.87 3.61 4.05 0.20", "O 84 (InGa2Zn) 2.82 -1.45 -1.74 -1.72 -1.77 0.83", "Zn 70 (5 O) 2.84 -21.7 -24.1 -24.7 -24.8 0.82", "O 141 (InGa2) 3.02 4.63 4.80 4.41 5.05 0.37", "Ga 31 (5 O) 3.08 -11.1 -9.2 -9.4 -9.6 0.82", "O 93 (InGa2Zn) 3.15 -1.33 -1.07 -1.03 -1.06 0.92", "Ga 37 (4 O) 3.18 26.7 -24.4 -24.3 -25.3 0.61", "Ga 34 (5 O) 3.32 9.4 -11.8 -12.0 -12.2 0.71", "O 90 (InGa2) 3.39 4.48 4.80 4.40 5.05 0.67", "O 157 (Ga3) 3.40 6.24 6.44 6.05 6.62 0.35", "O 137 (Ga2Zn) 3.40 5.61 5.96 5.56 6.19 0.63", "O 103 (In2Zn2) 3.45 -1.91 2.17 2.02 2.24 0.76", "In 1 (6 O) 3.61 249 -133 -132 -141 0.52", "In 6 (6 O) 3.69 220 163 162 171 0.90"]}, "run_times": ["r²SCAN ground state, with core levels and field gradients, in VASP, 2 runs (168 to 169 atoms): 655 to 773 s each on 16 vCPUs (AMD EPYC, Intel Xeon).", "LAK ground state, with core levels and field gradients, in VASP (169 atoms): 737 s on 16 vCPUs (Intel Xeon).", "HSE06 ground state, with core levels and field gradients, in VASP (169 atoms): 2,715 s on 16 vCPUs (Intel Xeon)."]}